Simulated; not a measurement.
{"title": "B₂H₆(g) → BH₃* + BH₃(g), at the two atoms of one dimer (bare Si and bare Ge) on otherwise H-covered Si(001)-2×1", "sort": "dissociative adsorption", "process": "epitaxy on Si from the vapour, or its doping, pretreatment or contamination", "equation": "B₂H₆(g) → BH₃* + BH₃(g)", "surface": "H-covered Si(001)-2×1: rows of dimers, eight to a cell. Each dangling bond bears H, except at the reacting site. The site is the two atoms of one dimer (Si and Ge), which are bare. What it costs to uncover a site isn't counted. In the equation, * marks a group on the surface.", "molecules": ["diborane"], "series": [{"series": "dissociative adsorption, as the site's atoms change (reaction: B₂H₆(g) → BH₃* + BH₃(g); crystal: Si; face: (001)-2×1; cover of the other sites: H; site: the two atoms of one dimer)", "what_changes": "the site's atoms", "here": "at the two atoms of one dimer (bare Si and bare Ge)"}, {"series": "dissociative adsorption, as the reaction changes (crystal: Si; face: (001)-2×1; cover of the other sites: H; at the two atoms of one dimer (bare Si and bare Ge))", "what_changes": "the reaction", "here": "B₂H₆(g) → BH₃* + BH₃(g)"}, {"series": "dissociative adsorption, as the crystal changes (reaction: B₂H₆(g) → BH₃* + BH₃(g); face: (001)-2×1; cover of the other sites: H; strain: that of growth on Si; at the two atoms of one dimer (bare Si and bare Ge))", "what_changes": "the crystal", "here": "Si"}, {"series": "dissociative adsorption, as the face changes (reaction: B₂H₆(g) → BH₃* + BH₃(g); crystal: Si; cover of the other sites: H; site's atoms: Si and Ge)", "what_changes": "the face", "here": "(001)-2×1, at the two atoms of one dimer (bare Si and bare Ge)"}], "method": {"slab": "The slab has 7 atomic layers, and was built at the bulk's r²SCAN+rVV10 lattice constants. Its lowest two layers are held, as is the underside's ending of H. The top's reconstruction and cover were chosen, and weren't tested against others. For this record DFT relaxed all but the 64 held atoms of the slab's 158 (GeSi₁₁₁H₄₆), in a periodic cell of 15.37 by 15.37 Å at 90° (2.36 nm²) that is 25 Å high.", "dft": "Plane-wave PAW DFT in our DFT code, with a cutoff of 510 eV (around which the plane waves fade out), the single k-point (0.25, 0.25), Gaussian smearing of 0.02 eV and a dipole correction. Each gas is one molecule in a box, at the same cutoff. Structures were converged on r²SCAN+rVV10's own forces, to 0.03 eV/Å unless a doubt says otherwise, by our optimiser, in which a learned potential only chooses the next point. Each energy is then a single point with a search for lower electronic states, magnetic ones included. The values in HSE06-D3(BJ), rev-vdW-DF2, RPBE and ωB97M-V are such single points on r²SCAN+rVV10's structures, and not those methods' own minima or saddles. RPBE has no dispersion term, so can put a state that dispersion binds, as it does a large adsorbed molecule, far too high.", "search": "Paths were searched with the potential PET-MAD (PET-MAD-S 1.6, learned from r²SCAN without spin), with D3(BJ) added. From 2 choices of reacting atoms it relaxed 119 poses with the bonds half made, tried to climb from 25 of them to saddles, and drove the bonds from 10 other starts, and found 12 paths, repeats included. The choices were of these sorts: one BH₃ stays on the Si atom; one BH₃ stays on the Ge atom. 3 of the lowest paths were then tried in DFT. The record gives one that runs downhill from the gas if there is one, and otherwise the lowest, preferring those without side reactions. A lower path, or another reaction altogether, may exist. Any barrier between the gas and the path's start wasn't searched for in DFT.", "zero_point_terms": "They are harmonic, from the vibrations of 12 atoms at and around the reacting bonds, with all the others held. Each is for r²SCAN+rVV10's own states, and needn't suit a method whose value is between others.", "warnings": "The optimiser's points go through the program's interface for dynamics, which can warn of a trajectory's energy whenever the search jumps to an unrelated structure. A real change of electronic state at a given structure shows against its single point, and is then listed as a doubt."}, "known_errors": ["This sort of step missed our check against measurements. Against 3 measured activation energies of hydrides' and HCl's sticking on Si(001) and Ge(001), with zero-point terms added and the lowest of our mechanisms for each, r²SCAN+rVV10 was off by 0.33 eV on average (98% of their mean size), and too low in each. On the same structures the error was 0.26 eV (77%) in HSE06-D3(BJ), 0.21 eV (62%) in rev-vdW-DF2, 0.19 eV (57%) in RPBE. An apparent activation energy of sticking is only a rough measure of the saddle's energy from the gas.", "In 94 random steps of this kind, a second search with two to four times the tries found a path more than 0.1 eV lower, or one with no barrier, in 6, where barriers averaged 1.0 eV. Six slower ones hadn't ended, and neither search can find a mechanism that wasn't among its routes.", "On our structures, mostly of non-metals, VASP's single points repeated 133 of r²SCAN+rVV10's barriers to 0.008 eV on average (1% of their mean size), and 159 reaction energies to 0.012 eV (1%). A finer k-mesh moved such values by under 0.01 eV on average (under 1%), and by 0.17 eV at most.", "Energies are electronic ones, extrapolated to no smearing, with no zero-point, thermal or entropy terms and no spin–orbit coupling. They hold for this slab and coverage, and the slab's size wasn't varied for this case."], "doubts": ["Some of these results are doubtful; see the notes after them."], "reacting_bonds": {"site_and_mechanism": "one BH₃ stays on the Si atom", "bonds_to_form": ["B159–Si11"], "bonds_to_break": ["B159–B160", "B159–H161", "B160–H162"]}, "outcome": "No saddle was found. The atoms were dragged into the product's bonding, and fell out of it when they were let go. So as far as it was followed, the step needs only the rise to the products apart. The rest of the way to the gas wasn't calculated.", "values": [{"quantity": "rise with no saddle", "definition": "The energy of the products apart less that of the adsorbed complex. r²SCAN+rVV10 found no saddle on the way. The other methods didn't test for one.", "eV": null, "withheld_because": ["This path's BH₃ lies well above the lowest product, so a route to that would probably rise much less."]}, {"quantity": "largest rise", "definition": "Each method's own largest rise from one state to a later one, between the reactants and the products, among the states that it calculated. In r²SCAN+rVV10 it's from the adsorbed complex to the products apart.", "eV": null, "withheld_because": ["This path's BH₃ lies well above the lowest product, so a route to that would probably rise much less."]}, {"quantity": "adsorption energy", "definition": "The energy of the adsorbed complex less that of the reactants apart. It's negative where the gas binds, before it reacts. Only places near the reacting sites were searched.", "eV": {"r²SCAN+rVV10": -0.35, "HSE06-D3(BJ)": -0.42, "rev-vdW-DF2": -0.34, "RPBE": 0.15, "ωB97M-V": -0.43}, "agreement": "The slab's 4 methods with dispersion agree on the sign, and span 0.09 eV, or 26% of r²SCAN+rVV10's value. RPBE, without dispersion, has the opposite sign to r²SCAN+rVV10.", "zero_point_term_to_add_eV": {"r²SCAN+rVV10": 0.02}}, {"quantity": "reaction energy", "definition": "The energy of the products apart less that of the reactants apart. It's negative where the step releases energy. The surface after was relaxed from this path's end, and may not be in its lowest form.", "eV": {"r²SCAN+rVV10": 0.76, "HSE06-D3(BJ)": 0.73, "rev-vdW-DF2": 0.74, "RPBE": 1.09, "ωB97M-V": 0.6}, "agreement": "The slab's 4 methods with dispersion agree on the sign, and span 0.16 eV, or 21% of r²SCAN+rVV10's value. RPBE, without dispersion, has the same sign as r²SCAN+rVV10.", "zero_point_term_to_add_eV": {"r²SCAN+rVV10": -0.17}}, {"quantity": "reaction energy to the lowest product found", "definition": "The same equation's energy, to the lowest product of a separate search over sites and conformers, which a learned potential proposed and DFT relaxed. No path to that product was calculated. This case's series take this value. Its route or site, before it relaxed: one BH₃ stays on the Si atom. In it Si11 is bonded to H162, B159, Si27, Si23 and Ge12; B159 is bonded to H164, H163, H162, Ge12 and Si11; H162 is bonded to B159 and Si11.", "eV": {"r²SCAN+rVV10": 0.15, "HSE06-D3(BJ)": 0.19, "rev-vdW-DF2": 0.31, "RPBE": 0.52, "ωB97M-V": 0.02}, "agreement": "The slab's 4 methods with dispersion agree on the sign, and span 0.29 eV, or 193% of r²SCAN+rVV10's value. RPBE, without dispersion, has the same sign as r²SCAN+rVV10."}], "notes": ["HSE06-D3(BJ)'s values are less sure, since the program warned of the surface before the step and the adsorbed complex (dispersion reference change)."], "states": {"about": "All of these are r²SCAN+rVV10's, unless a key names another method. An atom's number is its place in the cell, and a bonded neighbour is any atom within about 1.3 times the sum of the covalent radii, which at a saddle can be a mere contact. Energies count from the surface before the step, with any arriving gas far away. Stiff vibrations are the harmonic ones above 1300 cm⁻¹, of the atoms around the reacting bonds alone. Bader's charges are left out where their basins were doubtful, and on a slab with covalent bonds between like atoms, where their signs can mislead. Löwdin's are on another scale, and are too positive by the electrons that their orbitals miss, as their mean shows. A slab's gap and edges are those of the whole thin slab at its k-points, surface states and underside included, so they aren't the material's own. Those points omit Γ, so they can overstate even the slab's gap, and serve only to compare states. Where a molecule has no bound empty level, its LUMO is a state of its box. The dipole is the whole cell's, and is positive where its positive end is on top.", "in_order": [{"state": "the surface before the step", "is": "a minimum", "bonded_neighbours_Å": {"Si11": "Si23 2.33, Si27 2.33, Ge12 2.40"}, "loewdin_charges_e": {"Si11": 0.26, "mean of all atoms": 0.04}, "gap_eV": {"r²SCAN+rVV10": 1.22, "HSE06-D3(BJ)": 1.63}, "band_edges_from_the_vacuum_eV": {"r²SCAN+rVV10": {"highest_filled": -5.27, "lowest_empty": -4.05}, "HSE06-D3(BJ)": {"highest_filled": -5.46, "lowest_empty": -3.83}}, "dipole_e_Å": 0.15}, {"state": "the arriving gas", "is": "a molecule of B₂H₆", "lengths_Å": {"B159–B160": 1.75, "B159–H161": 1.31, "B160–H162": 1.31}, "stiff_vibrations_per_cm": [1711, 1884, 2027, 2189, 2600, 2614, 2691, 2706], "bonded_neighbours_Å": {"B159": "H163 1.19, H164 1.19, H162 1.31, H161 1.31, B160 1.75", "B160": "H166 1.19, H165 1.19, H161 1.31, H162 1.31, B159 1.75", "H161": "B160 1.31, B159 1.31", "H162": "B159 1.31, B160 1.31"}, "loewdin_charges_e": {"B159": -0.15, "B160": -0.15, "H161": 0.21, "H162": 0.21, "mean of all atoms": 0.05}, "homo_lumo_gap_eV": {"r²SCAN+rVV10": 6.54, "HSE06-D3(BJ)": 7.48}}, {"state": "the adsorbed complex", "is": "a minimum off the path, the lowest that was found with the gas whole, which may lie at another site", "energy_eV": -0.35, "lengths_Å": {"B159–B160": 1.74, "B159–H161": 1.3, "B160–H162": 1.33, "H164–Si11": 1.94, "B159–Si11": 2.91}, "stiff_vibrations_per_cm": [1654, 1827, 2063, 2172, 2307, 2614, 2695, 2717], "bonded_neighbours_Å": {"Si11": "Si23 2.34, Si27 2.34, Ge12 2.45", "B159": "H163 1.18, H164 1.23, H161 1.30, H162 1.30, B160 1.74", "B160": "H165 1.19, H166 1.19, H162 1.33, H161 1.33, B159 1.74", "H161": "B159 1.30, B160 1.33", "H162": "B159 1.30, B160 1.33", "H164": "B159 1.23"}, "loewdin_charges_e": {"Si11": 0.28, "B159": -0.11, "B160": -0.14, "H161": 0.21, "H162": 0.23, "H164": 0.04, "mean of all atoms": 0.04}, "gap_eV": {"r²SCAN+rVV10": 1.55, "HSE06-D3(BJ)": 1.97}, "dipole_e_Å": 0.39}, {"state": "the path's start", "is": "a minimum", "energy_eV": -0.31, "lengths_Å": {"B159–Si11": 2.92, "B159–B160": 1.74, "B159–H161": 1.31, "B160–H162": 1.33}}, {"state": "the path's end", "is": "no minimum, but the point to which the atoms were dragged", "energy_eV": 0.66, "lengths_Å": {"B159–Si11": 2.13, "B159–B160": 3.75, "B159–H161": 3.71, "B160–H162": 2.89}, "other_bonds_since_the_reactants": "Si11–H164 and Si23–B159 formed"}, {"state": "the surface after the step", "is": "a minimum", "lengths_Å": {"B159–Si11": 2.12}, "stiff_vibrations_per_cm": [1402, 1970, 2549, 2643], "bonded_neighbours_Å": {"Si11": "H164 1.70, B159 2.12, Si27 2.34, Si23 2.47, Ge12 2.43", "B159": "H162 1.19, H163 1.19, H164 1.29, Si11 2.12, Si23 2.20", "H162": "B159 1.19"}, "loewdin_charges_e": {"Si11": 0.45, "B159": -0.46, "H162": 0.1, "mean of all atoms": 0.04}, "gap_eV": {"r²SCAN+rVV10": 1.45, "HSE06-D3(BJ)": 1.87}, "band_edges_from_the_vacuum_eV": {"r²SCAN+rVV10": {"highest_filled": -5.26, "lowest_empty": -3.81}, "HSE06-D3(BJ)": {"highest_filled": -5.46, "lowest_empty": -3.59}}, "dipole_e_Å": 0.13, "other_bonds_since_the_reactants": "Si11–H164 and Si23–B159 formed"}, {"state": "the leaving gas", "is": "a molecule of BH₃", "stiff_vibrations_per_cm": [2561, 2691, 2692], "bonded_neighbours_Å": {"B160": "H166 1.19, H165 1.19, H161 1.19", "H161": "B160 1.19"}, "loewdin_charges_e": {"B160": 0.02, "H161": 0.06, "mean of all atoms": 0.05}, "homo_lumo_gap_eV": {"r²SCAN+rVV10": 6.27, "HSE06-D3(BJ)": 7.17}}]}, "structures": {"about": "Positions in Å of the reacting groups and the atoms that hold them, with the vacuum along +z. The slab is periodic in its plane, so two bonded atoms may be printed a cell apart. The minima and saddles are r²SCAN+rVV10's.", "the path's start": "Si11 8.71 7.69 14.67; Ge12 11.05 7.69 15.39; Si23 7.79 5.74 13.75; Si27 7.80 9.63 13.74; B159 6.77 7.76 16.84; B160 6.23 6.47 17.89; H161 6.78 7.65 18.14; H162 6.21 6.62 16.56; H163 6.09 8.67 16.50; H164 7.94 7.72 16.50; H165 5.10 6.50 18.27; H166 6.99 5.61 18.18", "the surface after the step": "Si11 8.72 7.75 14.73; Ge12 11.06 7.70 15.40; Si23 7.71 5.68 13.84; Si27 7.84 9.65 13.68; B159 6.98 6.86 15.55; H162 6.83 5.96 16.32; H163 6.04 7.51 15.20; H164 7.82 7.61 16.17"}, "notes_on_the_results": {"doubts": ["Another proposed path, which might be lower, came to nothing in DFT. What was to leave only moved into another bond."]}, "run_times": ["relaxations with the learned potential PET-MAD and D3(BJ) (158 atoms): 25 s on 8 vCPUs (Intel Xeon).", "r²SCAN+rVV10 relaxation in our DFT code, with the learned potential PET-MAD choosing the steps, 12 runs (158 to 166 atoms): 40 to 135 s each on 16 vCPUs (AMD EPYC).", "r²SCAN+rVV10 single point in our DFT code, with a search for lower electronic states, 14 runs (158 to 166 atoms): 88 to 266 s each on 16 vCPUs (AMD EPYC, Intel Xeon).", "search for the step's paths with the learned potential PET-MAD and D3(BJ) (166 atoms): 5,411 s on 16 vCPUs (Intel Xeon).", "r²SCAN+rVV10 relaxation of a molecule in our DFT code, with the learned potential PET-MAD choosing the steps, 2 runs (4 to 8 atoms): 18 to 22 s each on 8 vCPUs (AMD EPYC, Intel Xeon).", "r²SCAN+rVV10 single point of a molecule in our DFT code, with a search for lower electronic states, 2 runs (4 to 8 atoms): 19 to 28 s each on 8 vCPUs (AMD EPYC, Intel Xeon).", "r²SCAN+rVV10 search for saddles and their ends in our DFT code, with the learned potential PET-MAD choosing the steps (166 atoms): 1,925 s on 16 vCPUs (AMD EPYC).", "search for the lowest product with the learned potential PET-MAD and D3(BJ) (166 atoms): 172 s on 16 vCPUs (Intel Xeon).", "rev-vdW-DF2 single point in our DFT code, with a search for lower electronic states, 2 runs (158 to 162 atoms): 65 to 69 s each on 16 vCPUs (AMD EPYC).", "RPBE single point in our DFT code, with a search for lower electronic states, 2 runs (158 to 162 atoms): 49 to 51 s each on 16 vCPUs (AMD EPYC).", "HSE06-D3(BJ) single point in our DFT code, with a search for lower electronic states, 2 runs (158 to 162 atoms): 26 to 29 s each on one H200.", "ωB97M-V single point in our DFT code, with a search for lower electronic states, 2 runs (158 to 162 atoms): 64 to 68 s each on one H200.", "rev-vdW-DF2 single point of a molecule in our DFT code, with a search for lower electronic states, 2 runs (4 to 8 atoms): 9 to 10 s each on 8 vCPUs (AMD EPYC).", "RPBE single point of a molecule in our DFT code, with a search for lower electronic states, 2 runs (4 to 8 atoms): 6 to 10 s each on 8 vCPUs (AMD EPYC, Intel Xeon).", "HSE06-D3(BJ) single point of a molecule in our DFT code, with a search for lower electronic states, 2 runs (4 to 8 atoms): 9 to 13 s each on 8 vCPUs (AMD EPYC).", "ωB97M-V single point of a molecule in our DFT code, with a search for lower electronic states, 2 runs (4 to 8 atoms): 44 to 51 s each on 8 vCPUs (AMD EPYC, Intel Xeon).", "rev-vdW-DF2 single points on 2 structures in our DFT code, with a search for lower electronic states (166 atoms): 130 s on 16 vCPUs (AMD EPYC).", "RPBE single points on 2 structures in our DFT code, with a search for lower electronic states (166 atoms): 100 s on 16 vCPUs (AMD EPYC).", "HSE06-D3(BJ) single points on 2 structures in our DFT code, with a search for lower electronic states (166 atoms): 43 s on one H200.", "ωB97M-V single points on 2 structures in our DFT code, with a search for lower electronic states (166 atoms): 130 s on one H200.", "r²SCAN+rVV10 force constants by finite differences in our DFT code, 3 runs (158 to 166 atoms): 477 to 736 s each on 16 vCPUs (AMD EPYC, Intel Xeon).", "r²SCAN+rVV10 force constants by finite differences in our DFT code, 2 runs (4 to 8 atoms): 72 to 83 s each on 8 vCPUs (AMD EPYC, Intel Xeon)."]}